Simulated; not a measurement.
{"formula": "TiRh3Zn2", "space_group": "Cmmm", "property": "orbital make-up of the electronic states", "method": {"name": "r²SCAN, with Löwdin's projections of the states", "program": "our DFT code", "known_error": "In our tests on 61 crystals, our DFT code and VASP agreed within 0.05 eV on a centre and 1 point on a share nine times in ten, but another choice of orbitals often changes a share by 10 to 60% of itself, and typically moves a centre by 0.1 eV, or by 0.3 for an early metal's d and 0.7 for a metal's p."}, "notes": ["Our DFT code projects the states on free atoms' orbitals, made orthogonal by Löwdin's method, and our own script averages over energy, so counts and shares are approximate.", "A shell's centre is the mean energy of the middle 80% of its filled states, over all its element's atoms, and its marks are the means around their 10% and 90% points. Its count includes its share of the bonds, so a formally empty shell has one too.", "In our tests against measurement (in arXiv:1505.05245 and arXiv:2007.11150), r²SCAN put the d states of Zn and Cd 1.6 to 3.2 eV too high.", "Energies are from the Fermi level, and states are counted down to −12 eV, or −17 for Ti 3d and Zn 3d. A shell may have gaps between its marks, so its centre is a mean and needn't be a level. Weight in a distant band can pull a mark far out, and the centre too.", "Densities of states are of both spins, and are converged to about 5%, except beside narrow peaks and in dips. Those at the Fermi level are averaged over about 0.1 eV, so beside a steep edge they take in its tail.", "The rest of the states lies in shells that aren't named, such as most elements' outer s, or in no orbital, as between the atoms. Most metals' empty p shells aren't projected on, so their neighbours' counts and shares take in part of that weight."], "values": {"filled_shells": {"Ti 3d": {"electrons_per_atom": 2.7, "centre_eV": -2.7, "lower_mark_eV": -4.7, "upper_mark_eV": -0.7}, "Rh 4d": {"electrons_per_atom": 8.5, "centre_eV": -2.57, "lower_mark_eV": -4.8, "upper_mark_eV": -1.0}, "Zn 3d": {"electrons_per_atom": 10.0, "centre_eV": -6.96, "lower_mark_eV": -7.3, "upper_mark_eV": -6.0}}, "states_at_the_fermi_level_per_eV_per_atom": 0.27, "mean_states_per_eV_per_atom_in_ranges_from_the_fermi_level": {"−1.5 to 0 eV": 0.86, "−0.3 to 0 eV": 0.34, "0 to 0.3 eV": 0.21, "0 to 1.5 eV": 0.46}, "shares_at_the_fermi_level_percent": {"Rh 4d": 56, "Ti 3d": 14, "Zn 3d": 1, "the rest": 29}, "states_at_the_fermi_level_per_eV_per_atom_of_its_element": {"Ti 3d": 0.22, "Rh 4d": 0.3, "Zn 3d": 0.009}}, "structure": {"cell": {"a": 4.269, "b": 12.802, "c": 5.994}, "sites": [["Ti", "4i", 0, 0.1609, 0], ["Rh", "4k", 0, 0, 0.254], ["Rh", "8n", 0, 0.3316, 0.2483], ["Zn", "2b", 0.5, 0, 0], ["Zn", "2c", 0.5, 0, 0.5], ["Zn", "4j", 0, 0.1678, 0.5]], "relaxed_in": "r²SCAN", "starting_structure": "a calculated one from the Alexandria database"}, "ground_state": {"method": "r²SCAN", "program": "our DFT code", "energy_above_hull_meV_per_atom": 0, "magnetic_order": "none"}, "notes_on_the_results": {"notes": ["Within 1.5 eV of the Fermi level the density of states, per eV and atom and averaged over about 0.1 eV, is highest (1.65) at −1.45 eV. Within 1.5 eV of the Fermi level it is lowest (0.16) at +0.30 eV."]}, "run_times": {"this_property": ["Our DFT code, r²SCAN single point with density of states (12 atoms, 486 k-points, 2,816-point k-mesh for the density of states): 45 s on 16 vCPUs (Intel Xeon)."]}}